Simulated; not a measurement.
{"formula": "Ca3Si8P14", "space_group": "P2_1/c", "property": "point defect", "of": {"defect": "Ge on P's site", "site": ["P", "4e", 0.4244, 0.6795, 0.7165]}, "method": {"name": "r²SCAN supercell at one k-point, searched from several starting structures in PBEsol, corrected for its size, and set against HSE06's band edges", "program": "VASP 6.6.1, with our DFT code for the band edges and the permittivity, and pydefect 0.10.1 for the correction", "known_error": "Twenty-four acceptors' levels were 0.26 eV from measured ones on average, and mostly too deep; formation energies were 0.5 eV off for Schottky and Frenkel pairs, nearly all in halides, and a like calculation of neutral oxygen vacancies was 0.8 eV off."}, "notes": ["Only the nearest neighbours are listed, so longer bonds may be left out.", "The remaining notes are on the crystal's structure and ground state.", "The gap in r²SCAN is typically 20 to 30% too narrow, by our tests."], "caution": "Some of these results are doubtful; see the notes after them.", "values": {"host_band_gap_eV": 1.53, "stable_charges": [0, -1], "transition_levels": [{"charges": "0/-1", "above_valence_band_eV": 0.04, "below_conduction_band_eV": 1.49, "kind": "shallow acceptor"}], "formation_energy_with_fermi_level_at_valence_band_top_eV": {"0": 1.62, "-1": 1.65}, "formation_energy_with_fermi_level_in_mid_gap_eV": 0.89, "growth_for_these_energies": {"favours_the_defect": "most", "chemical_potentials_from_elements_at_0_K_eV": {"Ge": 0.0, "P": -0.17}, "in_equilibrium_with": ["elemental Ge", "solid SiP from the Materials Project", "solid Ca₃Si₂P₄ from the Materials Project"]}}, "structure": {"cell": {"a": 12.176, "b": 13.566, "c": 6.248, "beta": 90.85}, "sites": [["Ca", "2a", 0, 0, 0], ["Ca", "4e", 0.3322, 0.1542, 0.8254], ["Si", "4e", 0.0834, 0.1872, 0.4632], ["Si", "4e", 0.111, 0.6859, 0.0417], ["Si", "4e", 0.3476, 0.5467, 0.8833], ["Si", "4e", 0.3499, 0.6879, 0.3829], ["P", "4e", 0.141, 0.0537, 0.6422], ["P", "4e", 0.1458, 0.1786, 0.129], ["P", "4e", 0.1628, 0.5471, 0.8732], ["P", "4e", 0.167, 0.6736, 0.3871], ["P", "4e", 0.4088, 0.1031, 0.2876], ["P", "4e", 0.4174, 0.5535, 0.2241], ["P", "4e", 0.4244, 0.6795, 0.7165]], "relaxed_in": "r²SCAN", "starting_structure": "a calculated one from the Materials Project"}, "ground_state": {"method": "r²SCAN", "program": "our DFT code", "energy_above_hull_meV_per_atom": 0, "magnetic_order": "none"}, "notes_on_the_results": {"notes": ["Charges from +1 to −1 were calculated, in a supercell of 100 atoms whose images lie 12.5 Å apart. There, at one mean-value k-point, away from Γ, VASP relaxed eight defect structures with PBEsol, and then, with r²SCAN, the best at each charge that the defect held. A relaxation stops, often at its first step in the second functional, once it is predicted to gain under 4 meV more in the first or 8 meV in the second, and that gain is counted. One that runs out of steps may have up to 50 meV left. The size correction (after Kumagai and Oba) uses a static permittivity of 13.0 to 14.6 by axis. Of three sites it is on the one that is lowest at a charge of −1, by 0.00 and 0.15 eV in PBEsol. Its other charges were started only there, and on another site its levels may differ. Of the seven sites that P has, only three were calculated.", "Aligned by the mean electrostatic potential, HSE06's valence-band top lies 0.27 eV below r²SCAN's, and its conduction-band bottom 0.12 eV above r²SCAN's, whose gap is 1.13 eV with the supercell's settings. Unless it is said below, a deep level stays put while those edges move, so its depth changes by that edge's shift.", "The level (0/−1) is shallow: no deeper state of its hole was found by a search that began in PBEsol, and a hydrogen-like model with a calculated band mass of 0.48 free-electron masses binds it by roughly 0.035 eV.", "At a charge of −1, it has 3 Si at 2.37 Å, where P had 3 Si at 2.27 Å.", "With the Fermi level at the valence-band top, the formation energy is 2.07 eV at a charge of +1. By these runs that charge is never stable, and in a larger cell the defect may not keep it."]}, "run_times": {"this_property": ["Our DFT code, r²SCAN single point (50 atoms, 12 k-points): 9 s on 16 vCPUs (AMD EPYC).", "Our DFT code, HSE06 single point with band energies (50 atoms, 6 k-points, bands at 4 k-points): 3.7 min on 32 vCPUs (AMD EPYC).", "Our DFT code, r²SCAN single point with band energies (50 atoms, 45 k-points, bands at 4 k-points): 20 s on 16 vCPUs (AMD EPYC).", "Our DFT code, r²SCAN DFPT Γ-point phonons, permittivity and Born charges with their ground state (50 atoms, 20 k-points, further k-points of its own for the field's response): 7.1 min on 16 vCPUs (AMD EPYC).", "pydefect, finite-size charge corrections, 8 runs: 2 s each on 4 vCPUs, summing to 16 s.", "Its runs, timed or not, include those on the perfect crystal, and any on an element, but not those behind its hull of competing phases."]}}